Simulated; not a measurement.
{"fragment": "cyclo[CH(SiI3)CHCHCHCH]", "formula": "SiC5H5I3", "face": "Mo₅Si₃(110)", "about": "Part of a network of reactions for the thermal atomic layer deposition of Mo5Si3 on itself. The slab was cut from the crystal at rev-vdW-DF2's lattice (a = 9.661, c = 4.905 Å), and is 6.8 Å thick, with its lowest 39% of atoms held and Si outermost. In rev-vdW-DF2 it had the lowest surface energy of 18 endings of 3 low-index faces that aren't polar, each in its smallest cell, at chemical potentials midway between those of the film's equilibria with its two neighbouring solids. In rev-vdW-DF2's tests of this slab with Cl, CO and an adatom, a finer k-mesh than the energies' moved an energy of adsorption by up to 0.01 eV (0.7%), a wider cell (where the site was the same) by 0.010 eV (0.5%), and more held layers by 0.11 eV (5.8%), where the percentages are of those energies' mean size.", "method": "Plane-wave PAW DFT. rev-vdW-DF2 made the structures and vibrations, from starts that learned potentials proposed, and r²SCAN+rVV10, optB88-vdW and RPBE are single points on those structures. optB88-vdW is close kin to rev-vdW-DF2, so their agreement shows little, and RPBE has no dispersion, so it binds large fragments too weakly. A star marks what is adsorbed. Each fragment is alone in its cell on a clean face, where a film that grows is crowded and rough. Energies are electronic, with no zero-point energy unless they say so. The slab is Mo30Si24, with its lowest 21 atoms held, in a cell of 1.01 nm² by 25 Å, with a dipole correction. Its k-mesh is 2×2 shifted for structures and 3×3 for energies, which are extrapolated from a Gaussian smearing of 0.2 eV. Each energy had a search for lower electronic states. rev-vdW-DF2's also tested for a magnet, and the other methods have spin only where it found one. Free molecules and solids were relaxed in rev-vdW-DF2 too, in cells and meshes of their own, and each method has one cutoff for them and the slab. Atoms count as bonded within 1.22 times the sum of their covalent radii plus 0.1 Å, and hollows of different stacking aren't told apart. Wavenumbers are with the slab held still, so by the reduced mass the stretch of a bond to one of its atoms is too low, by up to about half where that atom is much the lighter.", "search": "The learned potential PET-MAD relaxed 112 starts, which were made by bringing the free molecule down onto the face, so a form that lies behind a barrier isn't among them. It then tried 96 changes to the lowest. Another learned potential relaxed 144 more starts. DFT relaxed 6 of the proposed structures. Its state came from none of those searches' starts, but from a second search or a saddle's descent.", "known_errors": ["Against 9 binding energies of H, O and small molecules on Ru, Rh and Ir, derived from measurements, the mean absolute error was 0.33 eV (29% of the mean size) in rev-vdW-DF2, 0.49 (43%) in r²SCAN+rVV10, 0.33 (29%) in optB88-vdW and 0.29 (25%) in RPBE. In rev-vdW-DF2, all of them were too strong. RPBE's error is mostly that of NH₃ and two alkanes, which it binds too weakly or not at all. In rev-vdW-DF2, 7 differences between them of over 0.2 eV (0.61 on average) were 25% off, and 100% had the right sign. So rev-vdW-DF2 missed our pass mark (0.2 eV and 25%, with differences under 50% off and 85% right in sign). Trends between faces are barely tested. No measured case had a halogen, a precursor or a large ligand, or was on Mo or a compound.", "A random 75 early fragments were searched again, about three times as hard and from another seed. In rev-vdW-DF2 that found a state over 0.1 eV lower (3% of a mean formation energy) in 6 of them, by at most 0.8 eV. The larger ones among them had had about 50 to 65 starts on PET-MAD, where later ones have 112."], "adsorption_energy_eV": {"reaction": "cyclo[CH(SiI3)CHCHCHCH](g) → cyclo[CH(SiI3)CHCHCHCH]*", "rev-vdW-DF2": -2.31, "r²SCAN+rVV10": -2.23, "optB88-vdW": -2.3, "RPBE": -0.19, "range": "2.12 eV, 121% of their mean size (0.08 eV without RPBE)", "signs": "agree"}, "formation_energy_eV": {"reaction": "3 HI(g) + SiH4(g) + 5 CH4(g) → cyclo[CH(SiI3)CHCHCHCH]* + 11 H2(g)", "rev-vdW-DF2": 1.5, "r²SCAN+rVV10": 2.26, "optB88-vdW": 1.41, "RPBE": 4.69, "range": "3.28 eV, 133% of their mean size (0.85 eV without RPBE)", "signs": "agree"}, "desorption": {"about": "Whole, by detailed balance with an ideal gas, assuming that every collision sticks with no barrier, on 15 sites a nm². It may react sooner. The adsorbate's atoms vibrate harmonically on a rigid slab, with imaginary modes and those under 50 cm⁻¹ raised to that, which understates the entropy of what is loosely bound.", "°C": [200, 300, 400], "rev-vdW-DF2_zero_point_change_on_adsorbing_eV": -0.01, "free_energy_of_adsorption_at_10_Pa_eV": {"rev-vdW-DF2": [-0.85, -0.55, -0.26], "r²SCAN+rVV10": [-0.76, -0.47, -0.18], "optB88-vdW": [-0.83, -0.54, -0.25]}, "log10_rate_constant_per_s": {"rev-vdW-DF2": [-5.4, -1.3, 1.6], "r²SCAN+rVV10": [-4.6, -0.6, 2.2], "optB88-vdW": [-5.3, -1.2, 1.7], "range": [0.8, 0.7, 0.6]}, "unbound_at_this_structure_or_too_weakly_bound_for_a_rate_in": ["RPBE"]}, "in_rev-vdW-DF2": {"bonded": "I to 2 Mo (×2); Si to 1 Si", "bonds_to_the_slab_Å": {"I1–Mo(s)": [2.82, 2.83], "Si2–Si(s)": [2.71], "I4–Mo(s)": [2.81, 2.81]}, "own_bonds_Å": {"I1–Si2": 2.84, "Si2–I3": 2.6, "Si2–I4": 2.78, "Si2–C5": 2.0, "C5–C7": 1.48, "C7–C9": 1.37, "C9–C11": 1.45, "C5–C13": 1.48, "C11–C13": 1.37}, "bader_charge_e": -0.51, "bader_charges_e": {"I1": -0.32, "Si2": 1.06, "I3": -0.41, "I4": -0.28, "C5": -0.54, "C7": -0.06, "C9": -0.04, "C11": -0.04, "C13": -0.08}, "work_function_eV": {"clean": 4.92, "with_it": 4.37}, "d_band_centre_of_the_bonded_atoms_when_clean_eV": -0.32, "largest_move_of_a_slab_atom_Å": 0.14, "wavenumbers_cm-1": "27 37 42 57 61 73 83 87 97 110 117 122 128 143 171 233 292 385 559 642 704 743 807 812 883 895 907 952 985 1023 1070 1100 1201 1274 1369 1422 1523 2988 3100 3110 3120 3133", "poses_and_their_eV_above_it_on_the_structures_mesh": [["I to 2 Mo (×2); Si to 1 Si", 0.0], ["C to 1 Si (×2); C to 1 Mo (×2)", 0.48], ["C to 1 Si (×2)", 0.79], ["I to 2 Mo", 1.35]], "structure_Å": "I1 0.00 0.00 1.54; Si2 -2.02 1.96 1.91; I3 -0.42 3.67 3.02; I4 -4.09 3.78 1.52; C5 -2.70 1.10 3.58; H6 -1.77 0.83 4.08; C7 -3.60 2.02 4.30; H8 -3.27 2.94 4.78; C9 -4.88 1.54 4.22; H10 -5.77 2.02 4.62; C11 -4.87 0.28 3.50; H12 -5.75 -0.33 3.30; C13 -3.58 -0.02 3.15; H14 -3.23 -0.93 2.67; Mo(s) 0.68 1.20 -0.92; Mo(s) -1.15 -0.77 -0.92; Si(s) -2.05 1.90 -0.81; Mo(s) -2.95 4.57 -0.93; Mo(s) -4.78 2.59 -0.93"}, "doubts": ["Some of these results are doubtful; see the notes after them."], "notes_on_the_results": {"doubts": ["In DFT 1 of its 6 starts didn't stay whole, and the lowest of those became cyclo[CH(SiI2)CHCHCHCH]* + I*, so this minimum may be a high and short-lived one, whose energy is no guide to how strongly the face binds it."]}, "run_times": ["a search for a fragment's poses with the learned potential PET-MAD (68 atoms): 803 s on 16 vCPUs (AMD EPYC).", "relaxations with a learned potential, and not DFT (68 atoms): 28 s on one shared H100.", "rev-vdW-DF2 relaxation of a slab, 7 runs (54 to 68 atoms): 20 to 525 s each on 16 vCPUs (AMD EPYC, AMD EPYC 9755, Intel Xeon).", "rev-vdW-DF2 single point on a slab, with a search for lower electronic states, 3 runs (54 to 68 atoms): 17 to 376 s each on 16 vCPUs (AMD EPYC, AMD EPYC 9755, Intel Xeon).", "r²SCAN+rVV10 single point on a slab, with a search for lower electronic states, 2 runs (54 to 68 atoms): 51 to 150 s each on 16 vCPUs (AMD EPYC, Intel Xeon 6975P-C).", "optB88-vdW single point on a slab, with a search for lower electronic states, 2 runs (54 to 68 atoms): 41 to 77 s each on 16 vCPUs (AMD EPYC 9755, Intel Xeon).", "RPBE single point on a slab, with a search for lower electronic states, 2 runs (54 to 68 atoms): 41 to 62 s each on 16 vCPUs (Intel Xeon, Intel Xeon 6975P-C).", "rev-vdW-DF2 force constants of an adsorbate by finite differences in the DFT code, 3 runs (68 atoms): 500 to 632 s each on 16 vCPUs (AMD EPYC 9755, Intel Xeon Platinum 8375C)."]}